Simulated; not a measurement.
{"formula": "Fr4CuSi2O7", "space_group": "P-1", "property": "refractive index and optical absorption", "method": {"name": "r²SCAN by independent particles, moved to HSE06's gap, without excitons, local fields, phonons or spin–orbit coupling", "program": "dft", "known_error": "We have no test on magnets, and in our tests on 54 other crystals with direct gaps over 1.2 eV, it missed the refractive index measured below the gap by 3% on average."}, "notes": ["The onsets share the error of HSE06's gap. In our tests on nine magnetic oxides of copper, HSE06's gap was always wider than the measured one, by 1.4 eV on average.", "The remaining notes are on the crystal's structure and ground state.", "Nearly all the compounds of Fr from which the hull is built are copies of like elements' compounds, so a missing competing phase is likelier than usual.", "r²SCAN can choose the wrong magnetic order, or give one to a crystal that really has none."], "caution": "Some of these results are doubtful; see the notes after them.", "values": {"refractive_index_at_long_wavelengths": 1.67, "electronic_permittivity": 2.8, "refractive_index_at_589_nm": 1.69, "refractive_index_at_589_nm_by_polarisation": {"at 39° from b": 1.66, "at 21° from a": 1.68, "at 19° from c": 1.74}, "birefringence_at_long_wavelengths": 0.063, "birefringence_at_589_nm": 0.074, "abbe_number": 48, "onset_of_direct_absorption_at_1_per_μm_eV": 3.76, "onset_above_band_gap_eV": 0.05, "onset_of_direct_absorption_at_10_per_μm_eV": 5.03, "direct_absorption_at_589_nm_per_μm": 0, "efficiency_of_an_ideal_solar_cell_0.5_μm_thick_by_direct_absorption_percent": 0.1}, "structure": {"cell": {"a": 6.621, "b": 7.708, "c": 7.524, "alpha": 105.98, "beta": 109.27, "gamma": 110.32}, "sites": [["Fr", "2i", 0.2818, 0.7659, 0.7289], ["Fr", "2i", 0.3927, 0.6209, 0.226], ["Cu", "1a", 0, 0, 0], ["Si", "2i", 0.0094, 0.1323, 0.7213], ["O", "1b", 0, 0, 0.5], ["O", "2i", 0.0395, 0.3506, 0.7326], ["O", "2i", 0.2247, 0.0075, 0.2558], ["O", "2i", 0.2336, 0.1508, 0.9205]], "relaxed_in": "r²SCAN", "starting_structure": "a guess, made by putting other elements into another crystal's structure, with its cell estimated from like compounds, by learned potentials and a fit to DFT's volumes"}, "ground_state": {"method": "r²SCAN", "program": "dft", "energy_above_hull_meV_per_atom": 0, "magnetic_order": "antiferromagnetic"}, "notes_on_the_results": {"notes": ["Every transition is moved up by 2.08 eV, which makes the least direct gap 3.76 eV, as in HSE06. The band gap in HSE06 is 3.71 eV, and without phonons nothing is absorbed between the two.", "The transition across r²SCAN's least direct gap is forbidden or nearly so: its Kane energy 2|p|²/m is under 0.01 eV. No transition at that point up to 3.0 eV higher has a mean Kane energy of 1 eV.", "Some polarisation reaches 1 per μm at 3.76 eV, and each has done so by 4.89 eV. But they don't all reach it at once until 6.28 eV.", "Up to 11 eV, the mean ε₂, smoothed by 0.1 eV, has peaks of 0.67 at 5.1 eV and 1.2 at 5.5 eV.", "The shift exceeds the gap that it corrects, so the strength of the absorption near the edge is uncertain. Where that absorption is strong, the index is uncertain too, even at long wavelengths. In a magnet one shift for all transitions is crude, and those within an ion's own shell, which colour many such crystals, are missing.", "The remaining notes are on the crystal's structure and ground state.", "Without a U, the gap in r²SCAN of a compound with moments on an open d shell can be several times too narrow."]}, "run_times": {"this_property": ["HSE06 single point with band energies (28 atoms, 8 k-points, bands at 3 k-points, spin-polarised): 56 s on 32 vCPUs (Intel Xeon).", "r²SCAN single point with independent-particle optics, 2 runs (28 atoms, 80 k-points, spin-polarised): 46 s (1 k-point for the optics, 46 empty bands) and 84 min (115 empty bands, k·p interpolation between the k-points) on 16 vCPUs.", "Together these used 23 vCPU-hours."]}}